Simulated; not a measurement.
{"formula": "CuVF6", "space_group": "P-1", "property": "orbital make-up of the electronic states", "method": {"name": "r²SCAN, with Löwdin's projections of the states", "program": "our DFT code", "known_error": "In our tests on 61 crystals, our DFT code and VASP agreed within 0.05 eV on a centre and 1 point on a share nine times in ten, but another choice of orbitals often changes a share by 10 to 60% of itself, and typically moves a centre by 0.1 eV, or by 0.3 for an early metal's d and 0.7 for a metal's p."}, "notes": ["Our DFT code projects the states on free atoms' orbitals, made orthogonal by Löwdin's method, and our own script averages over energy, so counts and shares are approximate.", "A shell's centre is the mean energy of the middle 80% of its filled states, over all its element's atoms, and its marks are the means around their 10% and 90% points. Its count includes its share of the bonds, so a formally empty shell has one too.", "What a shell has below the lowest energy that is counted, as in the 2s bands of N, O and F, is left out, so its count can be short.", "Energies are from the valence-band top, and states are counted down to −12 eV. A shell may have gaps between its marks, so its centre is a mean and needn't be a level. Weight in a distant band can pull a mark far out, and the centre too.", "The shares of the highest filled and the lowest empty state are means over any states that are degenerate with them. Those within 0.3 eV can differ, since a flatter band nearby can outweigh that state.", "The rest of the states lies in shells that aren't named, such as most elements' outer s, or in no orbital, as between the atoms. Most metals' empty p shells aren't projected on, so their neighbours' counts and shares take in part of that weight.", "The remaining notes are on the crystal's structure and ground state.", "r²SCAN can choose the wrong magnetic order, or give one to a crystal that really has none."], "caution": "The crystal's structure or ground state is in some doubt; see the notes after the results.", "structure": {"cell": {"a": 4.877, "b": 4.982, "c": 5.212, "alpha": 116.43, "beta": 89.97, "gamma": 117.69}, "sites": [["Cu", "1a", 0, 0, 0], ["V", "1f", 0.5, 0, 0.5], ["F", "2i", 0.1286, 0.8819, 0.2614], ["F", "2i", 0.2612, 0.8753, 0.7536], ["F", "2i", 0.4114, 0.5625, 0.2769]], "relaxed_in": "r²SCAN", "starting_structure": "a calculated one, made by putting other elements into a structure from the Materials Project or the Crystallography Open Database and relaxing it with the learned potential PET-OMat"}, "values": {"filled_shells": {"Cu 3d": {"electrons_per_atom": 9.1, "centre_eV": -2.34, "lower_mark_eV": -5.5, "upper_mark_eV": -1.1}, "V 3d": {"electrons_per_atom": 2.7, "centre_eV": -4.38, "lower_mark_eV": -7.0, "upper_mark_eV": -0.1}, "F 2p": {"electrons_per_atom": 5.6, "centre_eV": -4.77, "lower_mark_eV": -6.6, "upper_mark_eV": -3.1}}, "shares_within_0.3_eV_of_the_valence_band_top_percent": {"V 3d": 69, "F 2p": 20, "Cu 3d": 8, "the rest": 3}, "shares_within_0.3_eV_of_the_conduction_band_bottom_percent": {"Cu 3d": 45, "V 3d": 35, "F 2p": 18, "the rest": 3}, "shares_of_the_highest_filled_state_percent": {"V 3d": 62, "F 2p": 23, "Cu 3d": 12, "the rest": 3}, "shares_of_the_lowest_empty_state_percent": {"Cu 3d": 51, "V 3d": 30, "F 2p": 15, "the rest": 3}}, "ground_state": {"method": "r²SCAN", "program": "our DFT code", "energy_above_hull_meV_per_atom": 0, "magnetic_order": "ferrimagnetic"}, "notes_on_the_results": {"notes": ["The remaining notes are on the crystal's structure and ground state.", "Without a U, the gap in r²SCAN of a compound with moments on an open d shell can be several times too narrow."]}, "run_times": {"this_property": ["Our DFT code, r²SCAN single point with density of states (8 atoms, 392 k-points, 2,340-point k-mesh for the density of states, spin-polarised): 56 s on 16 vCPUs (AMD EPYC)."]}}